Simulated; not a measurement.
{"formula": "W2Ni3Ir4", "space_group": "C2/m", "property": "plasma frequency and Fermi velocity", "method": {"name": "r²SCAN", "program": "The DFT code and BoltzTraP2 26.3.1", "known_error": "In our tests on 28 metals, its plasma frequencies missed the measured ones by 13% in the median and were mostly too high, most of all in the magnets Fe and FeSn, at 1.7 and 2.6 times the measured."}, "notes": ["BoltzTraP2 interpolated the bands from 10226 irreducible k-points. The sums over the Fermi surface are at 300 K, without spin–orbit coupling. The plasma frequency is Drude's, unscreened. All electrons are taken to have one mean free path λ, which isn't calculated. Correlations that make electrons heavier are left out."], "values": {"plasma_frequency_eV": 3.7, "rms_fermi_velocity_1e5_m_per_s": 2.72, "resistivity_times_mean_free_path_1e-16_ohm_m2": 11.1, "lowest_plasma_frequency_eV": 3.48, "highest_plasma_frequency_eV": 3.95, "resistivity_times_mean_free_path_along_best_axis_1e-16_ohm_m2": 10.2, "resistivity_times_mean_free_path_along_worst_axis_1e-16_ohm_m2": 11.8}, "structure": {"cell": {"a": 8.399, "b": 3.79, "c": 7.9, "beta": 107.13}, "sites": [["W", "4i", 0.3305, 0, 0.7748], ["Ni", "2a", 0, 0, 0], ["Ni", "4i", 0.3313, 0, 0.4481], ["Ir", "4i", 0.0053, 0, 0.3388], ["Ir", "4i", 0.3385, 0, 0.1128]], "relaxed_in": "r²SCAN", "starting_structure": "a calculated one from the Alexandria database"}, "ground_state": {"method": "r²SCAN", "program": "dft", "energy_above_hull_meV_per_atom": 71, "magnetic_order": "none"}, "notes_on_the_results": {"notes": ["The plasma frequency is 3.95 eV at 15° from the normal to the ab plane, 3.65 at 15° from a and 3.48 along b, with a root mean square of 3.70. On their own k-mesh, these sums have 0.94 states per eV and atom at the Fermi level.", "The resistivity times λ is 10.2 × 10⁻¹⁶ Ω m² normal to the ab plane, 11.5 along b and 11.8 along a, with a harmonic mean of 11.1."]}, "run_times": {"this_property": ["r²SCAN single point with band energies, 21 runs (9 atoms, 384 k-points): from 8 s (bands at 163 k-points) to 30 s (bands at 897 k-points) on 16 vCPUs, summing to 6.6 min.", "BoltzTraP2, band interpolation and Boltzmann transport, 3 runs (9 atoms, 8 bands): from 4 s (163 irreducible k-points) to 11 s (1,214 irreducible k-points) on 4 vCPUs (AMD EPYC), summing to 22 s.", "BoltzTraP2, band interpolation and Boltzmann transport, 2 runs (9 atoms, 8 bands): 35 s (3,588 irreducible k-points) and 5.5 min (10,226 irreducible k-points) on 32 vCPUs.", "Together these used 5.0 vCPU-hours."]}}